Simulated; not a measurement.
{"formula": "C18H14O4S3", "space_group": "P2_1", "property": "Bader charges", "method": {"name": "r²SCAN+rVV10, with Bader's analysis of the density", "program": "our DFT code", "known_error": "In our tests on over 100 crystals, our DFT code's and VASP's mean charges of an element differed by 0.01 e in the median, and by about 0.3 e at most, in perchlorates, where our DFT code's match a calculation with all the electrons."}, "notes": ["Sites are numbered by element in the order of the structure's list, and are given only where an element's atoms differ by 0.05 e or more.", "A Bader charge is not an oxidation state: in a salt it's usually smaller, and in an alloy it also counts how the atoms share the space.", "Our own script averages the atoms' charges, and gives any maximum of the density on a bond between two like atoms of a non-metal or metalloid to those atoms.", "The remaining notes are on the crystal's structure and ground state.", "In a crystal of molecules, the gap in r²SCAN+rVV10 was typically 35 to 45% narrower than by G₀W₀ in our tests."], "values": {"mean_charges_e": {"C": -0.07, "H": 0.08, "O": -1.35, "S": 1.86}, "charges_of_unlike_sites_e": {"C1": -0.01, "C2": 0.01, "C3": -0.02, "C4": -0.31, "C5": -0.02, "C6": -0.24, "C7": 0.0, "C8": -0.01, "C9": -0.01, "C10": 0.0, "C11": 0.04, "C12": -0.21, "C13": 0.03, "C14": -0.24, "C15": 0.05, "C16": -0.03, "C17": -0.16, "C18": -0.2, "H1": 0.1, "H2": 0.06, "H3": 0.1, "H4": 0.1, "H5": 0.1, "H6": 0.02, "H7": 0.12, "H8": 0.08, "H9": 0.07, "H10": 0.09, "H11": 0.03, "H12": 0.17, "H13": 0.05, "H14": 0.05, "S1": 0.32, "S2": 2.63, "S3": 2.64}, "mean_basin_volumes_Å3": {"C": 10.8, "H": 6.3, "O": 19.3, "S": 13.1}}, "structure": {"cell": {"a": 7.541, "b": 12.386, "c": 9.274, "beta": 111.76}, "sites": [["C", "2a", 0.0116, -0.0075, 0.2708], ["C", "2a", 0.0641, 0.5449, 0.6317], ["C", "2a", 0.0587, 0.5152, 0.8873], ["C", "2a", 0.0755, 0.3987, 0.2564], ["C", "2a", 0.1531, 0.1712, 0.8466], ["C", "2a", 0.2077, 0.619, 0.6975], ["C", "2a", 0.2017, 0.592, 0.9511], ["C", "2a", 0.2147, 0.4755, 0.281], ["C", "2a", 0.2773, 0.6451, 0.8553], ["C", "2a", 0.2698, 0.2971, 0.6811], ["C", "2a", 0.3022, 0.2429, 0.8314], ["C", "2a", 0.3665, 0.3266, 0.2297], ["C", "2a", 0.3838, 0.4349, 0.2678], ["C", "2a", 0.4134, 0.3579, 0.6771], ["C", "2a", 0.4354, 0.7243, 0.9005], ["C", "2a", 0.4411, 1, 0.7108], ["C", "2a", 0.4872, 0.7552, 0.7818], ["C", "2a", 0.4748, 0.2634, 0.9406], ["H", "2a", 0.0006, 0.4727, 0.9619], ["H", "2a", 0.0155, 0.5255, 0.5091], ["H", "2a", 0.0676, 0.9083, 0.7449], ["H", "2a", 0.0249, 0.2181, 0.8331], ["H", "2a", 0.1221, 0.9321, 0.3177], ["H", "2a", 0.1122, 0.1123, 0.752], ["H", "2a", 0.1357, 0.2864, 0.584], ["H", "2a", 0.1989, 0.5592, 0.3071], ["H", "2a", 0.2007, 0.1281, 0.9567], ["H", "2a", 0.2525, 0.611, 0.0735], ["H", "2a", 0.3155, 0.9616, 0.6252], ["H", "2a", 0.4262, 0.4073, 0.5853], ["H", "2a", 0.4176, 0.0061, 0.82], ["H", "2a", 0.4538, 0.0808, 0.6692], ["O", "2a", 0.2243, 0.7665, 0.4952], ["O", "2a", 0.2317, 0.8032, 0.1478], ["O", "2a", 0.3755, 0.9577, 0.0628], ["O", "2a", 0.4574, 0.6164, 0.5576], ["S", "2a", 0.1482, 0.2758, 0.217], ["S", "2a", 0.3412, 0.689, 0.6073], ["S", "2a", 0.4001, 0.8538, 0.1392]], "relaxed_in": "r²SCAN+rVV10", "starting_structure": "a measured one from the Crystallography Open Database"}, "ground_state": {"method": "r²SCAN+rVV10", "program": "our DFT code", "energy_above_hull_meV_per_atom": 277, "magnetic_order": "none"}, "notes_on_the_results": {"notes": ["The remaining notes are on the crystal's structure and ground state.", "Its volume ends 7% smaller than in the measured structure from which it began. The calculation leaves out thermal and zero-point expansion."]}, "run_times": {"this_property": ["Our DFT code, r²SCAN+rVV10 single point with Bader charges (78 atoms, 48 k-points): 85 s on 16 vCPUs (Intel Xeon)."]}}